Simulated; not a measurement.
{"formula": "AgAlTe2", "space_group": "I-42d", "property": "point defect", "of": {"defect": "Sr on Ag's site"}, "method": {"name": "r²SCAN+rVV10 supercell at one k-point, searched from several starting structures in PBEsol, corrected for its size, and set against HSE06's band edges", "program": "VASP 6.6.1, with our DFT code for the band edges and the permittivity, and pydefect 0.10.1 for the correction", "known_error": "Twenty donors' levels were 0.15 eV from measured ones on average, but the seven deeper than 0.1 eV were 0.4 off and the worst 1.4; formation energies were 0.5 eV off for Schottky and Frenkel pairs, nearly all in halides, and a like calculation of neutral oxygen vacancies was 0.8 eV off."}, "notes": ["Charges from +1 to −1 were calculated, in a supercell of 48 atoms whose images lie 11.7 Å apart. There, at one mean-value k-point, away from Γ, VASP relaxed ten defect structures with PBEsol, and then, with r²SCAN+rVV10, the best at each charge that the defect held. A relaxation stops, often at its first step in the second functional, once it is predicted to gain under 4 meV more in the first or 8 meV in the second, and that gain is counted. One that runs out of steps may have up to 50 meV left. The size correction (after Kumagai and Oba) uses a static permittivity of 9.3 to 9.4 by axis.", "This Sr has its usual valence at a charge of +1, so at −1 the last electrons may be trapped on the host's atoms beside it. Only the nearest neighbours are listed, so longer bonds may be left out.", "The remaining notes are on the crystal's structure and ground state.", "r²SCAN+rVV10 puts Cu's and Ag's filled d levels too high, so such a compound's gap is typically 0.6 to 1.1 eV too narrow, and can close.", "With spin–orbit coupling a gap in r²SCAN+rVV10 is usually too narrow, so it needn't be nearer the real one than the gap without."], "caution": "Some of these results are doubtful; see the notes after them.", "structure": {"cell": {"a": 6.344, "c": 12.019}, "sites": [["Ag", "4a", 0, 0, 0], ["Al", "4b", 0, 0, 0.5], ["Te", "8d", 0.2706, 0.25, 0.125]], "relaxed_in": "r²SCAN+rVV10", "starting_structure": "a measured one from the Crystallography Open Database"}, "values": {"stable_charges": null, "transition_levels": null, "formation_energy_with_fermi_level_at_valence_band_top_eV": null, "formation_energy_with_fermi_level_in_mid_gap_eV": null}, "ground_state": {"method": "r²SCAN+rVV10", "program": "our DFT code", "energy_above_hull_meV_per_atom": 0, "magnetic_order": "none"}, "notes_on_the_results": {"notes": ["The band edges are HSE06's, by our DFT code, 2.1 eV apart. Aligned by the mean electrostatic potential, HSE06's valence-band top lies 0.31 eV below r²SCAN+rVV10's, and its conduction-band bottom 0.10 eV above r²SCAN+rVV10's, whose gap is 1.70 eV with the supercell's settings. These values leave out spin–orbit coupling, which narrows the ground state's gap by 0.16 eV. Unless it is said below, a deep level stays put while those edges move, so its depth changes by that edge's shift.", "The defect's levels aren't settled, since at a charge of −1 the whole cell rearranged. Started from the same rearrangement, the perfect supercell gains nothing that matters in PBEsol, so the rearrangement is the defect's own, and reaches too far for this cell.", "The study goes on without counting those runs of the defect, so none of the numbers below is settled. As the Fermi level rises through the gap, the defect's charge goes from +1 to −1. (+1/−1) lies 1.96 eV above the valence-band top and 0.15 eV below the conduction-band bottom. It takes more than one electron at once (negative U), and there the charge 0 lies 0.13 eV higher by a hydrogen-like estimate.", "At a charge of +1, it has 4 Te at 3.10 Å, where Ag had 4 Te at 2.78 Å. At a charge of −1, it has 5 Te at 3.13 to 3.58 Å, 1 Ag at 3.39 Å and 1 Al at 3.66 Å, where Ag had 4 Te at 2.78 Å, and lies 1.5 Å off the site, and one Ag atom has moved 1.4 Å off its site.", "Formation energy, not settled: 1.88 eV with the Fermi level in mid-gap (0.83 eV at the valence-band top and 2.63 eV at the conduction-band bottom), under the conditions of growth that favour the defect most, with chemical potentials, counted from the elements at 0 K, of −3.81 eV for Sr and 0.00 eV for Ag, in equilibrium with elemental Ag and solid SrAl₂Te₄ (structure by analogy).", "At a charge of −1 at least one starting structure didn't settle, or rearranged the whole cell, and is left out.", "These further numbers aren't settled. Another state at a charge of −1 isn't counted, since the whole cell rearranged. If it is counted, then by r²SCAN+rVV10's own states, at +1, 0 and −1, (+1/−1) lies 0.30 eV below the conduction-band bottom."]}, "run_times": {"this_property": ["Our DFT code, r²SCAN single point, 2 runs (8 atoms): 4 s (36 k-points) and 7 s (147 k-points) on 4 vCPUs (AMD EPYC).", "Our DFT code, r²SCAN single point with band energies, 3 runs (8 atoms): from 6 s (36 k-points, bands at 3 k-points) to 15 s (36 k-points, bands at 49 k-points) on 4 vCPUs (AMD EPYC), summing to 27 s.", "Our DFT code, HSE06 single point with band energies (8 atoms, 75 k-points, bands at 4 k-points): 1.8 min on 16 vCPUs (AMD EPYC).", "Our DFT code, r²SCAN DFPT Γ-point phonons, permittivity and Born charges with their ground state (8 atoms, 75 k-points, 6×6×6 k-mesh for the density and further k-points of its own for the field's response): 60 s on 16 vCPUs (AMD EPYC).", "pydefect, finite-size charge corrections, 11 runs: 2 s each on 4 vCPUs (Intel Xeon), summing to 22 s.", "Its runs, timed or not, include those on the perfect crystal, and any on an element, but not those behind its hull of competing phases."]}}